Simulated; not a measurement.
{"material": "amorphous Zr₆₆Hf₁₈Mg₁₆ oxide", "family": "amorphous high-κ oxides", "design": {"base": "Zr", "second": "Mg", "second_percent": 16, "third": "Hf", "third_percent": 18, "fourth": null, "fourth_percent": 0, "nitrogen": 0}, "nominal_atomic_percent": {"Hf": 6.34, "Mg": 5.63, "O": 64.79, "Zr": 23.24}, "method": "The learned potential PET-MAD-S 1.6 cooled 6 melts of about 100 atoms (starting temperature 3500 to 4200 K) at 77 to 270 K/ps, with its pressure corrected to DFT's, to 45% of their starting temperature, and then to 300 K in a few ps. r²SCAN+rVV10 then relaxed each glass's atoms and volume at 0 K. Springs kept the hot anions from pairing. So fast a quench leaves more disorder than a real glass has, and the composition may really crystallise or unmix. VASP then calculated the cells in r²SCAN+rVV10 at one k-point, without spin. A cell counts as relaxed if no force is over 0.15 eV/Å. A learned potential proposes how the ions follow a strain or a field, and directions in which it slides are pinned. That can leave one cell's modulus a fifth too high. The moduli are Voigt's averages, an upper bound. Neighbours are counted within 1.32 times the cation's usual distance to its three nearest anions, and their means are over the cations. The mean bond length averages each kind of bond's median. The formation energy is from the elements' crystals and molecules, whose runs had their own cutoff and k-meshes, with no correction. The electrons' responses are plain r²SCAN's. The spectrum is of independent electrons on a finer mesh, with the empty bands raised by HSE06's shift. Tauc's line is fitted where α is 30,000 to 200,000 per cm, and no gap is given where it ends well below the cells' lowest transitions. The index is at 633 nm, from ε∞ in a finite field, with that spectrum's dispersion.", "check_against_measurements": {"summary": "Against measurements on dense films and bulk glasses of oxides and oxynitrides, this method's mean error, and its root-mean-square error in a change, were: density 1% low and 5% (45 cases); Young's modulus 18% low and 21% (29 cases); index 1% high and 3% (34 cases); dielectric constant κ 3% low and 37% (76 cases); Tauc gap 13% low and 23% (31 cases, and 1 with no value). Over amorphous materials of all sorts, they were 1% high and 2% for 50 bond lengths, and 1% high and 13% for 53 coordination numbers. No formation energy or thermal conductivity was compared.", "properties": {"density": {"bar": "met", "least_change_taken_as_resolved": "12%"}, "Young's modulus": {"bar": "missed, with an error in a change of 21% (23% among films), against a bar of 11% and 64% for predicting no change", "least_change_taken_as_resolved": "26%"}, "refractive index": {"bar": "missed, with an error in a change of 4.1% among films, against a bar of 3.5% and 19% for predicting no change", "least_change_taken_as_resolved": "7%"}, "dielectric constant κ": {"bar": "missed, with an error in a change of 37% (45% among films), against a bar of 15% and 90% for predicting no change", "least_change_taken_as_resolved": "57%"}, "Tauc gap": {"bar": "missed, with an error in a change of 23%, against a bar of 9% and 39% for predicting no change", "least_change_taken_as_resolved": "26%"}, "mean bond length": {"bar": "missed, with an error in a change of 2.7% among films, against a bar of 2% and 22% for predicting no change", "least_change_taken_as_resolved": "4%"}, "mean coordination number": {"bar": "missed, with an error in a change of 13% (15% among films), against a bar of 10% and 69% for predicting no change", "least_change_taken_as_resolved": "17%"}}}, "known_limit": "In the comparison with measurements, five of nine films with much La or Zr had a calculated κ of 1.6 to 1.8 times the measured one, though two of LaLuO₃ had a third too little. So a rise in κ that comes from adding either may not be real.", "density_g_per_cm3": {"mean": 5.94, "standard_error": 0.067, "cells": 6}, "youngs_modulus_gpa": {"mean": 138.07, "standard_error": 2.696, "cells": 6}, "refractive_index": {"mean": 2.101, "standard_error": 0.006, "cells": 4}, "static_dielectric_constant": {"mean": 20.804, "standard_error": 0.731, "cells": 4}, "tauc_gap_ev": {"mean": 5.245, "standard_error": 0.055, "cells": 4}, "mean_coordination": {"mean": 6.194, "standard_error": 0.045, "cells": 6}, "mean_bond_length_angstrom": {"mean": 2.11, "standard_error": 0.002, "cells": 6}, "formation_energy_ev_per_atom": {"mean": -3.579, "standard_error": 0.008, "cells": 6}, "reuss_lower_bound_on_youngs_modulus_gpa": 126.145, "neighbours": {"Hf": {"O": {"number": 6.421, "median_distance_angstrom": 2.112}}, "Mg": {"O": {"number": 5.147, "median_distance_angstrom": 2.03}}, "O": {"Hf": {"number": 0.629, "median_distance_angstrom": 2.112}, "Mg": {"number": 0.451, "median_distance_angstrom": 2.03}, "Zr": {"number": 2.289, "median_distance_angstrom": 2.126}}, "Zr": {"O": {"number": 6.388, "median_distance_angstrom": 2.126}}}, "spectrum": {"note": "Near and below the gap it includes the defect states that so fast a quench leaves.", "photon_energy_ev": [4.2, 4.7, 5.2, 5.7, 6.2, 6.7, 7.2, 7.7, 8.2], "epsilon_2": [0.0, 0.0, 0.031, 0.379, 1.598, 3.319, 4.711, 5.449, 5.556]}, "notes_on_the_results": {"remarks": ["2 of the 6 melts showed Bragg peaks at first, and ended amorphous only when cooled again, faster.", "HSE06's highest filled and lowest empty levels at Γ, which may be a defect's, lie 5.16, 5.12, 5.09, 4.95 eV apart in the cells. It puts the six levels on each side of the gap 1.13 eV further apart, on average, than r²SCAN does.", "Tauc's line is fitted to the cells' mean r²SCAN spectrum of independent electrons, raised by that much, where α is 30,000 to 200,000 cm⁻¹. α first reaches 10,000 cm⁻¹ at 5.40 eV and 100,000 cm⁻¹ at 6.00 eV.", "The cells' own indices are 2.094, 2.117, 2.088, 2.105, and those cells' mean density is 5.858 g/cm³."]}, "run_times": ["melt and quench on the learned potential PET-MAD-S 1.6 (with VASP's single points, to correct its pressure), 6 runs (99 to 102 atoms): 5,259 to 8,126 s each on 4 vCPUs (AMD EPYC).", "r²SCAN+rVV10 relaxation in VASP, 6 runs (99 to 102 atoms): 288 to 765 s each on 16 vCPUs (AMD EPYC, Intel Xeon).", "r²SCAN response to a field in VASP, 4 runs (99 to 102 atoms): 1,018 to 1,436 s each on 16 vCPUs (AMD EPYC, Intel Xeon).", "r²SCAN+rVV10 force constants in VASP, 4 runs (99 to 102 atoms): 450 to 854 s each on 16 vCPUs (AMD EPYC, Intel Xeon).", "r²SCAN+rVV10 elastic constants in VASP, 6 runs (99 to 102 atoms): 605 to 1,125 s each on 16 vCPUs (AMD EPYC, Intel Xeon).", "HSE06 levels in VASP, 4 runs (99 to 102 atoms): 160 to 357 s each on 16 vCPUs (Intel Xeon).", "r²SCAN optical spectrum in VASP, 4 runs (99 to 102 atoms): 470 to 634 s each on 16 vCPUs (AMD EPYC, Intel Xeon)."]}